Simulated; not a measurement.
{"formula": "InAlP2", "space_group": "I-42d", "property": "the band gap as a Kohn–Sham gap plus an explicit derivative discontinuity", "method": {"name": "the GLLB-SC potential, starting from the crystal as relaxed in r²SCAN", "program": "GPAW 26.7.0", "run_in": "GLLB-SC", "in_general": "Kuisma and colleagues' potential (2010) models exact exchange, and jumps when an electron is added. It runs self-consistently on the ground state's structure, in any antiferromagnetic order, without spin–orbit coupling. Against measured gaps (Tran and Blaha's list, 2017), at measured cells, ours err by 0.35 eV without bias for 29 common s–p semiconductors. They average 0.8 eV too high for 19 wide-gap insulators, and 0.9 too low for four copper(I) compounds. GPAW gives the levels and the discontinuity, and our own scripts find the band edges. Any check in JDFTx uses pseudopotentials from an atomic solver of our own, since it can't read GPAW's files.", "caveats": ["The real crystal is zinc blende with In and Al at random. This is an ordered model of it, of the chalcopyrite type."]}, "structure": {"cell": {"a": 5.691, "c": 11.327}, "sites": [["In", "4a", 0, 0, 0], ["Al", "4b", 0, 0, 0.5], ["P", "8d", 0.2773, 0.25, 0.125]], "relaxed_in": "r²SCAN", "starting_structure": "a calculated one from the Alexandria database"}, "values": {"band_gap_in_GLLB-SC_in_eV": 2.91, "excess_of_the_least_direct_gap_over_the_band_gap_in_GLLB-SC_in_eV": 0}, "notes_on_the_results": {"notes": ["Band gap in GLLB-SC, by GPAW, on the structure that r²SCAN gave: 2.91 eV, direct, at Γ.", "The Kohn–Sham levels lie 1.98 eV apart, and the derivative discontinuity raises the empty ones by 0.93 eV.", "Band gap in r²SCAN itself, by our DFT code in the ground state: 2.00 eV, direct, at Γ."]}, "run_times": {"this_calculation": ["GPAW, GLLB-SC ground state and band-edge search (8 atoms, 75 k-points): 64 s on 16 vCPUs (AMD EPYC)."]}}